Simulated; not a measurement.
{"material": "amorphous SiO₂/largely crystalline HfO₂ with an oxide layer of 50% Lu and 50% Pa", "family": "dipole layers between amorphous silica and largely crystalline hafnia", "design": {"dopant": "Lu", "codopant": "Pa", "share": 50}, "added_cations_1e14_per_cm2": {"Lu": 3.63, "Pa": 3.63}, "method": "Learned potentials made this structure. NEP89 quenched the two films, and PET-MAD relaxed them, and then, with every mass set to 25 u, melted the middle of the stack at 5000 K, held it at 3200 K for 4.5 ps, cooled it to 1400 K in 9 ps and then to 100 K, and relaxed it. r²SCAN at 500 eV (PAW, Γ point, dipole correction) then relaxed it for up to 12 steps, towards 0.12 eV/Å. Atoms tagged 0 stayed where the potentials put them, and those tagged 2 moved as one body. The undoped stacks' and crystalline oxides' values were calculated beforehand in the DFT code, with the same PAW files. A threshold shift is the vacuum step of a blank, which is the same stack with a layer of HfO₂, less this stack's.", "check_against_measurements": "This method missed its check: for six elements, differences between mean shifts were 0.32 V off, where 0.25 was allowed and predicting no change gives 0.44. That supports a large change's direction, and not its size. The other quantities are unchecked. No measured shift was compared for Lu. No measured shift was compared for Pa.", "limits": "There is no silicon channel, gate metal or fixed charge, and the layer was put at the interface by hand. The potentials have no explicit long-range electrostatics. PET-MAD's energies favour large dipoles more than r²SCAN's do, so it probably exaggerates differences between layers. The slab's free faces can set its gap. The melt's height is fixed by an assumed volume for each oxide, which the added thickness mostly repeats.", "note": "This is one small glass. Its step scatters from glass to glass by 0.6 to 1.2 V, depending on the layer, so only the mean of many is a prediction. A state's shares are as the DFT code divides it among the atoms, and another division would give other shares.", "zero_of_the_shifts": "The blank only adds HfO₂ to HfO₂, which should shift nothing, yet its vacuum step lies 0.26 ± 0.05 V from that of the stack with no layer, for an unknown cause. So the zero of these shifts is unsure by about that much, and those from the blank were mostly more negative than the measured ones.", "threshold_shift_of_all_cells_V": {"mean": 0.011, "standard_error": 0.061, "cells": 128, "mean_from_the_stack_with_no_layer": 0.276}, "r2SCAN": {"vacuum_step_hafnia_less_silica_eV": -1.678, "slab_gap_eV": 3.164, "highest_filled_state_shares": {"O": 0.78, "Si": 0.01, "Hf": 0.0, "Pa": 0.16, "Lu": 0.03}, "lowest_empty_state_shares": {"O": 0.12, "Si": 0.0, "Hf": 0.02, "Pa": 0.85, "Lu": 0.0}, "threshold_shift_V": 0.06, "largest_force_left_eV_per_angstrom": 0.072, "dopants": {"Lu": {"effective_coordination_number": 4.76, "oxygen_bond_angstrom": 2.187, "share_of_its_oxygens_on_Si": 0.5, "share_of_its_oxygens_on_Hf": 0.33}, "Pa": {"effective_coordination_number": 4.88, "oxygen_bond_angstrom": 2.142, "share_of_its_oxygens_on_Si": 0.17, "share_of_its_oxygens_on_Hf": 0.67}}, "Si_O_Si_bridges": 42, "oxygens_on_one_Si": 12, "O_O_bonds": 0}, "structure_from_the_learned_potentials": {"cell_angstrom": [10.5, 10.5, 29.0], "elements": "O O O O Si O Si O O O O O Si O O Si Si Si O Si Si O O O Si O Si O O Si O O O Si O O O O O Si Si O O Si O O O O O Si Si O O O O O O Si Si O Si O O O Si Si O O Si O O Si O O Hf Hf O O O O O O O O O Hf Hf O Hf O Hf Hf Hf Hf O O Hf O Hf O O O O O O O O Hf Hf O Hf Hf Hf O O O Hf O O O O O O Hf O Hf O O O O O O Hf Hf O O O Hf O O O O Hf Hf O Pa Pa O O Lu O O O O O O O Lu O Lu O O O O Pa Lu Pa O", "tags": "101100001101111010111001000011101101111100010001011101000000111001010010112112121122211212111222212212111212222211222221211211111212212111122212111111111111111111111111", "positions_angstrom": [[4.513, 8.143, 10.123], [8.443, 6.073, 7.694], [6.065, 4.774, 12.061], [1.169, 9.985, 12.597], [9.724, 2.888, 8.176], [2.887, 0.908, 7.88], [4.263, 3.494, 6.848], [10.034, 6.24, 5.684], [0.654, 9.446, 10.004], [9.429, 8.751, 11.852], [4.219, 4.968, 6.181], [10.13, 6.422, 10.11], [3.514, 1.791, 9.12], [4.214, 5.624, 10.523], [0.882, 6.193, 12.49], [7.697, 0.242, 5.705], [2.173, 3.202, 11.311], [8.454, 5.959, 6.061], [7.199, 1.48, 11.134], [1.029, 6.061, 10.86], [4.453, 4.866, 11.928], [3.634, 6.554, 8.043], [2.22, 6.694, 5.878], [9.778, 0.828, 11.548], [1.938, 1.7, 6.794], [7.77, 4.581, 5.471], [6.352, 8.117, 5.965], [4.83, 7.526, 5.821], [7.711, 5.625, 10.126], [6.05, 0.447, 10.617], [3.738, 3.387, 11.852], [3.028, 2.708, 6.092], [8.902, 8.748, 8.809], [9.041, 5.633, 9.167], [8.655, 2.882, 6.988], [9.114, 1.851, 9.258], [6.448, 7.402, 11.796], [3.777, 5.33, 13.345], [2.334, 2.017, 10.224], [8.776, 1.926, 10.844], [7.491, 9.409, 8.348], [9.236, 10.458, 5.262], [0.541, 7.594, 7.779], [0.006, 9.845, 11.462], [6.641, 9.567, 5.233], [3.904, 3.24, 8.44], [10.012, 4.357, 8.81], [6.736, 9.892, 9.636], [6.643, 8.289, 7.548], [3.633, 6.865, 9.646], [7.165, 5.913, 11.642], [3.993, 8.057, 12.755], [7.672, 0.173, 7.34], [3.008, 1.44, 14.039], [0.144, 10.117, 7.547], [0.609, 8.67, 5.378], [5.844, 3.1, 6.677], [0.024, 8.908, 8.627], [0.727, 7.261, 6.179], [7.322, 1.73, 5.153], [9.834, 3.652, 16.387], [1.592, 4.545, 10.611], [2.125, 7.064, 10.213], [1.306, 0.767, 5.622], [0.179, 10.134, 5.916], [5.103, 8.389, 11.657], [0.671, 2.4, 7.594], [8.369, 5.907, 12.748], [3.73, 6.478, 6.445], [7.495, 7.1, 5.419], [4.822, 1.169, 9.838], [7.357, 3.101, 6.06], [6.089, 3.826, 15.3], [5.236, 3.587, 18.025], [7.363, 7.073, 23.419], [6.246, 3.759, 19.725], [1.832, 10.266, 15.662], [8.511, 1.823, 23.846], [1.826, 9.322, 18.377], [8.837, 3.574, 22.034], [4.443, 0.543, 17.894], [9.996, 0.003, 18.118], [3.26, 5.319, 23.844], [0.863, 3.57, 21.841], [0.824, 8.822, 23.799], [5.573, 0.001, 19.519], [5.818, 5.171, 16.674], [8.512, 8.821, 23.847], [3.79, 0.397, 15.824], [6.111, 3.575, 21.834], [0.898, 0.037, 19.672], [8.74, 1.668, 18.213], [5.931, 7.079, 19.608], [7.363, 3.573, 23.42], [3.266, 8.826, 23.843], [6.07, 8.824, 23.788], [4.702, 8.825, 22.313], [4.697, 9.14, 15.734], [9.954, 8.824, 22.324], [3.266, 1.824, 23.843], [9.11, 3.399, 11.322], [3.582, 3.573, 22.026], [5.384, 1.309, 14.923], [10.496, 3.019, 17.781], [8.966, 8.028, 17.358], [3.587, 7.074, 22.034], [7.495, 9.346, 14.324], [4.702, 1.825, 22.313], [7.366, 0.072, 23.42], [0.822, 1.825, 23.801], [9.954, 1.824, 22.326], [2.116, 3.572, 23.424], [3.606, 2.456, 18.333], [9.315, 5.141, 16.685], [8.835, 7.076, 22.028], [6.066, 5.324, 23.791], [2.116, 7.073, 23.424], [6.113, 7.072, 21.832], [0.865, 7.076, 21.84], [2.417, 7.26, 15.908], [3.586, 0.076, 22.027], [7.023, 5.483, 18.42], [5.01, 1.961, 20.076], [2.12, 0.073, 23.425], [3.799, 4.954, 16.138], [9.209, 6.125, 18.419], [7.996, 7.347, 19.684], [7.983, 3.121, 19.249], [0.173, 3.46, 15.032], [0.818, 5.328, 23.792], [5.087, 5.354, 20.27], [8.508, 5.326, 23.843], [4.7, 5.323, 22.315], [0.788, 3.469, 19.664], [6.07, 1.826, 23.787], [2.113, 1.728, 19.515], [2.417, 4.256, 18.671], [2.8, 6.008, 17.486], [4.822, 8.784, 20.227], [8.839, 0.073, 22.034], [0.864, 0.072, 21.844], [6.114, 0.072, 21.834], [8.522, 9.164, 18.979], [9.95, 5.326, 22.319], [4.583, 6.674, 18.014], [0.984, 1.126, 14.027], [0.762, 8.571, 16.697], [5.518, 9.975, 11.809], [8.269, 2.806, 13.671], [8.846, 7.877, 13.526], [7.544, 0.318, 16.766], [8.508, 2.675, 16.434], [3.177, 2.308, 16.432], [0.781, 6.653, 17.928], [10.067, 5.084, 19.952], [10.497, 7.966, 14.89], [6.439, 8.852, 18.383], [4.148, 3.357, 14.661], [6.665, 6.74, 15.716], [9.812, 4.236, 13.035], [10.078, 9.027, 20.221], [10.125, 1.759, 20.1], [7.544, 0.416, 19.415], [1.166, 2.907, 12.545], [7.522, 1.41, 14.782], [2.525, 7.046, 13.744], [6.676, 8.762, 16.151], [9.664, 0.588, 14.708]]}, "structure_after_r2SCAN": {"cell_angstrom": [10.5, 10.5, 29.0], "elements": "O O O O Si O Si O O O O O Si O O Si Si Si O Si Si O O O Si O Si O O Si O O O Si O O O O O Si Si O O Si O O O O O Si Si O O O O O O Si Si O Si O O O Si Si O O Si O O Si O O Hf Hf O O O O O O O O O Hf Hf O Hf O Hf Hf Hf Hf O O Hf O Hf O O O O O O O O Hf Hf O Hf Hf Hf O O O Hf O O O O O O Hf O Hf O O O O O O Hf Hf O O O Hf O O O O Hf Hf O Pa Pa O O Lu O O O O O O O Lu O Lu O O O O Pa Lu Pa O", "tags": "101100001101111010111001000011101101111100010001011101000000111001010010112112121122211212111222212212111212222211222221211211111212212111122212111111111111111111111111", "positions_angstrom": [[4.526, 8.161, 10.085], [8.443, 6.073, 7.694], [6.044, 4.797, 12.067], [1.165, 9.928, 12.558], [9.724, 2.888, 8.176], [2.887, 0.908, 7.88], [4.263, 3.494, 6.848], [10.034, 6.24, 5.684], [0.683, 9.444, 9.987], [9.382, 8.78, 11.767], [4.219, 4.968, 6.181], [10.137, 6.428, 10.067], [3.527, 1.786, 9.11], [4.234, 5.632, 10.487], [0.835, 6.132, 12.422], [7.697, 0.242, 5.705], [2.192, 3.209, 11.268], [8.454, 5.959, 6.061], [7.222, 1.46, 11.145], [1.036, 6.04, 10.795], [4.435, 4.899, 11.903], [3.634, 6.554, 8.043], [2.22, 6.694, 5.878], [9.824, 0.846, 11.534], [1.938, 1.7, 6.794], [7.77, 4.581, 5.471], [6.352, 8.117, 5.965], [4.83, 7.526, 5.821], [7.699, 5.63, 10.115], [6.056, 0.444, 10.612], [3.755, 3.396, 11.828], [3.028, 2.708, 6.092], [8.904, 8.753, 8.814], [9.032, 5.629, 9.157], [8.655, 2.882, 6.988], [9.123, 1.834, 9.248], [6.439, 7.411, 11.786], [3.7, 5.363, 13.286], [2.346, 1.999, 10.213], [8.788, 1.92, 10.828], [7.491, 9.409, 8.348], [9.236, 10.458, 5.262], [0.541, 7.594, 7.779], [0.008, 9.841, 11.419], [6.641, 9.567, 5.233], [3.904, 3.24, 8.44], [10.012, 4.357, 8.81], [6.743, 9.89, 9.641], [6.643, 8.289, 7.548], [3.641, 6.881, 9.632], [7.148, 5.924, 11.624], [3.956, 8.061, 12.688], [7.672, 0.173, 7.34], [2.975, 1.391, 13.936], [0.144, 10.117, 7.547], [0.609, 8.67, 5.378], [5.844, 3.1, 6.677], [0.024, 8.908, 8.627], [0.727, 7.261, 6.179], [7.322, 1.73, 5.153], [9.881, 3.564, 16.302], [1.636, 4.542, 10.53], [2.138, 7.074, 10.221], [1.306, 0.767, 5.622], [0.179, 10.134, 5.916], [5.094, 8.397, 11.623], [0.671, 2.4, 7.594], [8.374, 5.901, 12.707], [3.73, 6.478, 6.445], [7.495, 7.1, 5.419], [4.84, 1.178, 9.83], [7.357, 3.101, 6.06], [6.085, 3.704, 15.182], [5.281, 3.46, 17.892], [7.404, 6.952, 23.277], [6.277, 3.652, 19.593], [1.834, 10.188, 15.536], [8.552, 1.702, 23.705], [1.888, 9.238, 18.246], [8.878, 3.453, 21.892], [4.476, 0.448, 17.754], [10.044, -0.116, 17.975], [3.302, 5.198, 23.703], [0.905, 3.449, 21.7], [0.866, 8.701, 23.658], [5.611, -0.111, 19.369], [5.844, 5.056, 16.558], [8.554, 8.7, 23.706], [3.796, 0.336, 15.682], [6.153, 3.454, 21.693], [0.942, -0.071, 19.541], [8.789, 1.571, 18.13], [5.988, 6.961, 19.476], [7.405, 3.452, 23.279], [3.308, 8.705, 23.702], [6.112, 8.703, 23.647], [4.744, 8.704, 22.172], [4.661, 9.056, 15.608], [9.996, 8.702, 22.183], [3.307, 1.702, 23.701], [9.105, 3.406, 11.283], [3.624, 3.452, 21.884], [5.376, 1.222, 14.765], [10.543, 2.917, 17.678], [9.03, 7.943, 17.2], [3.628, 6.952, 21.892], [7.541, 9.28, 14.293], [4.744, 1.704, 22.172], [7.408, -0.049, 23.279], [0.863, 1.703, 23.66], [9.995, 1.703, 22.184], [2.157, 3.45, 23.282], [3.64, 2.347, 18.214], [9.35, 5.05, 16.573], [8.877, 6.955, 21.887], [6.107, 5.203, 23.649], [2.157, 6.952, 23.283], [6.154, 6.95, 21.691], [0.906, 6.955, 21.698], [2.435, 7.203, 15.867], [3.627, -0.045, 21.885], [7.061, 5.36, 18.308], [5.049, 1.847, 19.943], [2.162, -0.048, 23.284], [3.819, 4.864, 16.042], [9.278, 6.037, 18.307], [8.053, 7.242, 19.546], [8.02, 3.011, 19.141], [0.254, 3.396, 14.967], [0.86, 5.206, 23.651], [5.118, 5.242, 20.128], [8.55, 5.205, 23.702], [4.741, 5.202, 22.174], [0.847, 3.362, 19.548], [6.111, 1.705, 23.646], [2.149, 1.621, 19.399], [2.462, 4.158, 18.563], [2.846, 5.919, 17.395], [4.883, 8.67, 20.085], [8.88, -0.048, 21.893], [0.906, -0.049, 21.703], [6.155, -0.049, 21.692], [8.572, 9.057, 18.836], [9.991, 5.205, 22.178], [4.64, 6.573, 17.891], [0.967, 1.096, 13.946], [0.79, 8.503, 16.582], [5.51, 9.978, 11.8], [8.366, 2.803, 13.67], [8.924, 7.853, 13.455], [7.51, 0.264, 16.617], [8.552, 2.593, 16.353], [3.181, 2.235, 16.327], [0.806, 6.586, 17.825], [10.111, 4.968, 19.817], [10.682, 7.906, 14.68], [6.492, 8.75, 18.241], [4.109, 3.294, 14.528], [6.696, 6.648, 15.641], [9.851, 4.238, 12.978], [10.117, 8.916, 20.078], [10.158, 1.645, 19.956], [7.589, 0.297, 19.281], [1.178, 2.925, 12.492], [7.521, 1.414, 14.717], [2.421, 7.112, 13.664], [6.628, 8.671, 16.032], [9.672, 0.56, 14.624]]}, "run_times": ["melt and quench of 2 cells with the learned potential PET-MAD, 64 runs (168 atoms): 2,762 to 5,632 s each on 4 vCPUs (AMD EPYC, Intel Xeon).", "r²SCAN relaxation, 128 runs (168 atoms): 359 to 2,607 s each on 16 vCPUs (AMD EPYC, Intel Xeon).", "HSE06 single point, 4 runs (168 atoms): 468 to 1,078 s each on 16 vCPUs (AMD EPYC, Intel Xeon)."]}